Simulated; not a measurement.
{"formula": "Ga4As3P", "space_group": "P-43m", "property": "point defect", "of": {"defect": "As on P's site"}, "method": {"name": "DD-RSH-CAM supercell at one k-point, with the atoms held where r²SCAN left them after a search in PBEsol, and corrected for its size", "program": "VASP 6.6.1, with our DFT code for the band gap and the permittivities, and pydefect 0.10.1 for the correction", "known_error": "This sort of defect wasn't checked systematically, but donors' levels deeper than 0.1 eV were 0.4 eV from measured ones on average, and anion vacancies' 0.2 eV."}, "notes": ["Charges from +2 to −2 were calculated, in a supercell of 48 atoms whose images lie 9.7 Å apart. There, at one mean-value k-point, away from Γ, VASP relaxed twelve defect structures with PBEsol, and then, with r²SCAN, the best at each charge that the defect held. A relaxation stops, often at its first step in the second functional, once it is predicted to gain under 4 meV more in the first or 8 meV in the second, and that gain is counted. One that runs out of steps may have up to 50 meV left. The size correction (after Kumagai and Oba) uses a static permittivity of 12.9.", "An electron that might trap itself beside it wasn't sought. Only the nearest neighbours are listed, so longer bonds may be left out.", "The remaining notes are on the crystal's structure and ground state.", "The gap in r²SCAN is typically 20 to 30% too narrow, by our tests."], "values": {"host_band_gap_eV": 1.82, "stable_charges": [0], "transition_levels": []}, "structure": {"cell": {"a": 5.611}, "sites": [["Ga", "4e", 0.2457, 0.2457, 0.2457], ["As", "3c", 0, 0.5, 0.5], ["P", "1a", 0, 0, 0]], "relaxed_in": "r²SCAN", "starting_structure": "an ordered model of a disordered alloy, made by putting other elements into a structure from the Materials Project or the Crystallography Open Database and relaxing it with the learned potential PET-OMat"}, "ground_state": {"method": "r²SCAN", "program": "our DFT code", "energy_above_hull_meV_per_atom": 5, "magnetic_order": "none"}, "notes_on_the_results": {"notes": ["VASP then ran DD-RSH-CAM on one of the defect's structures and on the perfect cell, with the atoms held. Those are the states that were stable in r²SCAN or might become so, and the hybrid hasn't tested any other charge. The valence-band top is the perfect cell's highest level, moved by r²SCAN's step from its k-point to the true top, and the gap of 1.8 eV is DD-RSH-CAM's by our DFT code. DD-RSH-CAM's share of exact exchange falls from 100% at short range to 9% at long range, which is the inverse of the crystal's electronic permittivity, and is half way between at 0.4 Å.", "The defect is neutral at every Fermi level, with no level found in the gap. No positive state was found to be stable in the gap. No negative state was found to be stable in the gap.", "Counting from the valence-band top, the study from r²SCAN's energies, in HSE06's gap of 1.7 eV, has no level in the gap.", "At a charge of 0, it has 4 Ga at 2.45 Å, where P had 4 Ga at 2.39 Å."]}, "run_times": {"this_property": ["Our DFT code, r²SCAN DFPT permittivity and Born charges with their ground state (8 atoms, 128 k-points, 432-point k-mesh for the density and further k-points of its own for the field's response): 2.8 min on 4 vCPUs (AMD EPYC).", "Our DFT code, RPA@r²SCAN dielectric matrix at one q-point with its ground state (8 atoms, 4 k-points, 737 empty bands, 150 eV screening cutoff): 5 s on 16 vCPUs (AMD EPYC).", "Our DFT code, DD-RSH-CAM single point (8 atoms, 5×5×5 k-mesh): 23 s on 16 vCPUs (AMD EPYC).", "Our DFT code, DD-RSH-CAM's screened stand-in single point with band energies (8 atoms, 5×5×5 k-mesh, bands at 2 k-points): 46 s on 16 vCPUs (AMD EPYC).", "Our DFT code, r²SCAN single point (8 atoms, 54 k-points): 6 s on 4 vCPUs (AMD EPYC).", "Our DFT code, HSE06 single point with band energies (8 atoms, 5×5×5 k-mesh, bands at 2 k-points): 35 s on 16 vCPUs (AMD EPYC).", "Our DFT code, r²SCAN single point with band energies (8 atoms, 5×5×5 k-mesh, bands at 4 k-points): 7 s on 4 vCPUs (AMD EPYC).", "Our DFT code, r²SCAN DFPT Γ-point phonons, permittivity and Born charges with their ground state (8 atoms, 128 k-points, 432-point k-mesh for the density and further k-points of its own for the field's response): 66 s on 16 vCPUs (AMD EPYC).", "pydefect, finite-size charge corrections, 11 runs: 2 s each on 4 vCPUs, summing to 22 s.", "Its runs, timed or not, include those on the perfect crystal, and the semilocal search for the defect's structures."]}}